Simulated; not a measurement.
{"formula": "Pd3CuAg2", "space_group": "Cmmm", "property": "Bader charges", "method": {"name": "r²SCAN, with Bader's analysis of the density", "program": "our DFT code", "known_error": "In our tests on over 100 crystals, our DFT code's and VASP's mean charges of an element differed by 0.01 e in the median, and by about 0.3 e at most, in perchlorates, where our DFT code's match a calculation with all the electrons."}, "notes": ["A Bader charge is not an oxidation state: in a salt it's usually smaller, and in an alloy it also counts how the atoms share the space.", "Our own script averages the atoms' charges, and gives any maximum of the density on a bond between two like atoms of a non-metal or metalloid to those atoms.", "Electrons between the atoms, as in an electride, count as an atom's unless the density has a maximum there."], "structure": {"cell": {"a": 3.961, "b": 11.926, "c": 7.68}, "sites": [["Pd", "4k", 0, 0, 0.2405], ["Pd", "8n", 0, 0.33, 0.2332], ["Cu", "4i", 0, 0.1685, 0], ["Ag", "2b", 0.5, 0, 0], ["Ag", "2c", 0.5, 0, 0.5], ["Ag", "4j", 0, 0.1669, 0.5]], "relaxed_in": "r²SCAN", "starting_structure": "a calculated one from the Alexandria database"}, "values": {"mean_charges_e": {"Pd": -0.17, "Cu": 0.27, "Ag": 0.12}, "mean_basin_volumes_Å3": {"Pd": 16.2, "Cu": 11.5, "Ag": 15.4}}, "ground_state": {"method": "r²SCAN", "program": "our DFT code", "energy_above_hull_meV_per_atom": 37, "magnetic_order": "none"}, "run_times": {"this_property": ["Our DFT code, r²SCAN single point with Bader charges (12 atoms, 540 k-points): 23 s on 16 vCPUs (Intel Xeon)."]}}